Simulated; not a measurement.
{"step": "O2* → 2 O*", "covered_by": "O*, 12 in the cell, or 8.9 a nm²", "face": "Ru(10-15)", "about": "Part of a network of reactions for the thermal atomic layer deposition of Ru on itself. The slab was cut from the crystal at rev-vdW-DF2's lattice (a = 2.711, c = 4.276 Å), and is 7.2 Å thick, with its lowest 50% of atoms held. It has narrow (0001) terraces, between steps of both close-packed sorts. In rev-vdW-DF2's tests of this slab with Cl, CO and an adatom, a finer k-mesh than the energies' moved an energy of adsorption by up to 0.01 eV (0.6%), a wider cell (where the site was the same) by 0.01 eV (0.6%), and more held layers by 0.13 eV (7.0%), where the percentages are of those energies' mean size.", "method": "Plane-wave PAW DFT in our DFT code. rev-vdW-DF2 made the structures and vibrations, from starts that learned potentials proposed, and r²SCAN+rVV10, optB88-vdW and RPBE are single points on those structures. optB88-vdW is close kin to rev-vdW-DF2, so their agreement shows little. RPBE has no dispersion, so it binds large fragments too weakly, to the slab and to each other. A star marks what is adsorbed. Energies are electronic, with no zero-point energy unless they say so. PET-MAD ran with D3 dispersion. The slab is Ru80, with its lowest 40 atoms held, in a cell of 1.35 nm² by 22.5 Å, with a dipole correction. Its k-mesh is 2×2 shifted for structures and 3×3 for energies, which are extrapolated from a Gaussian smearing of 0.2 eV. Each energy had a search for lower electronic states. rev-vdW-DF2's also tested for a magnet, and the other methods have spin only where it found one. In a bond or a structure the slab's atoms are marked (s) and the layer's (l), and z is from the slab's highest atom under the layer alone. Atoms count as bonded within 1.22 times the sum of their covalent radii plus 0.1 Å, and hollows of different stacking aren't told apart. Wavenumbers are with the slab held still, so by the reduced mass the stretch of a bond to one of its atoms is too low, by up to about half where that atom is much the lighter. The layer is held still too, so the stretch of a heavy atom's bond to one of its light atoms can be several times too low. The layer's copies are spectators, and whatever the equation names is added to them. Every structure has that same count, which stay whole on the slab but are arranged anew, and its energy is taken against the layer alone, as its own search arranged it, which needn't be the lowest way. What is added can squeeze the spectators into the rest of a small cell, which can cost more than on a wide face at this coverage. Only a metal atom that is added, bare or in a complex, may bond to spectators, and not if one of its ligands is their like. Any other bond to one counts as another species, and so as another step. Whether such a layer would form, or last at a process's temperature, isn't tested here. Each reactant and product is at its lowest found, in a cell of its own with the whole layer. But O2* was sought by landing the free molecule, so a lower form may lie behind a barrier. A path may pass through such a form, and the values still count from the given one.", "the_layer_alone_in_rev-vdW-DF2": {"copies_by_their_bonds": {"O to 3 Ru": 8, "O to 2 Ru": 4}}, "search": "The learned potential PET-MAD began 18 scans and 40 guesses with the bonds half made, tried tops in 64 further arrangements of the spectators, and refined the lowest. DFT tried 2 of its lowest paths, and a lower one may exist. Moves between sites, of the spectators too, are taken to be faster than the step.", "known_errors": ["Against 15 barriers of small molecules on Ru, Rh, Ir and NiAl, derived from measurements (three are those of functionals that match molecular beams, one of them RPBE), the mean absolute error was 0.41 eV (46% of the mean size) in rev-vdW-DF2, 0.50 (55%) in r²SCAN+rVV10, 0.35 (39%) in optB88-vdW and 0.16 (18%) in RPBE. On average rev-vdW-DF2 put the 7 from the gas 0.56 eV (77%) too low, the 5 splittings on the surface 0.29 eV (31%) too low and the 3 recombinations 0.28 eV (22%) too high. In rev-vdW-DF2, 29 differences between them of over 0.2 eV (0.87 on average) were 58% off, and 86% had the right sign. So rev-vdW-DF2 missed our pass mark (0.2 eV and 25%, with differences under 50% off and 85% right in sign). RPBE met it. Trends between faces are barely tested. No measured case had a halogen, a precursor or a large ligand, or was on Mo or a silicide.", "That check is of clean faces. Among spectators only two values were checked, water's binding among O on Ru and CO's barrier to burning among O on Rh (with 0.44 of a layer, against the measured 0.5), and the mean absolute error was 0.18 eV (20% of the mean size) in rev-vdW-DF2, 0.33 (37%) in r²SCAN+rVV10, 0.18 (21%) in optB88-vdW and 0.27 (30%) in RPBE. These are too few for a pass.", "A lower arrangement may exist. A fragment that is no step's reactant has seldom had such a start.", "Of 161 random states and tops on covered faces, a search twice as long from another seed found one lower by over 0.1 eV for 29 (18%), by 1.12 eV at most, and only a higher one for 25. It found one for 1 of the 2 that had none.", "In 14 random cases with no spin in the narrower cells, VASP's r²SCAN+rVV10 gave the saddles' heights over their two ends within 0.008 eV of this program's on average (1.0% of their mean size), and 0.04 eV at worst."], "outcome": "The top is a saddle that was converged on DFT's forces, with a negative curvature along its mode. DFT relaxations from its two sides gave the structures before and after it. Those could stop at 0.05 eV/Å, so either may be a shelf and no true minimum.", "top_above_the_reactants_eV": {"covered": {"rev-vdW-DF2": 0.39, "r²SCAN+rVV10": 0.48, "optB88-vdW": 0.36, "RPBE": 0.42, "range": "0.12 eV, 29% of their mean size (0.12 eV without RPBE)"}, "clean": {"rev-vdW-DF2": 0.0, "r²SCAN+rVV10": 0.02, "optB88-vdW": 0.0, "RPBE": 0.0}}, "top_above_the_free_molecule_eV": {"covered": {"rev-vdW-DF2": -1.32, "r²SCAN+rVV10": -1.29, "optB88-vdW": -1.36, "RPBE": -0.28, "range": "1.08 eV, 102% of their mean size (0.07 eV without RPBE)", "signs": "agree"}, "clean": {"rev-vdW-DF2": -2.82, "r²SCAN+rVV10": -2.77, "optB88-vdW": -2.86, "RPBE": -2.23}}, "top_above_the_products_eV": {"covered": {"rev-vdW-DF2": 2.51, "r²SCAN+rVV10": 2.7, "optB88-vdW": 2.53, "RPBE": 2.46, "range": "0.24 eV, 9% of their mean size (0.19 eV without RPBE)"}, "clean": {"rev-vdW-DF2": 3.58, "r²SCAN+rVV10": 3.85, "optB88-vdW": 3.56, "RPBE": 3.42}}, "reaction_energy_eV": {"covered": {"rev-vdW-DF2": -2.13, "r²SCAN+rVV10": -2.21, "optB88-vdW": -2.17, "RPBE": -2.04, "range": "0.17 eV, 8% of their mean size (0.08 eV without RPBE)", "signs": "agree"}, "clean": {"rev-vdW-DF2": -3.57, "r²SCAN+rVV10": -3.83, "optB88-vdW": -3.57, "RPBE": -3.41}}, "rise_of_the_top_from_the_clean_face_eV": {"rev-vdW-DF2": 1.5, "r²SCAN+rVV10": 1.48, "optB88-vdW": 1.5, "RPBE": 1.95, "range": "0.47 eV, 29% of their mean size (0.02 eV without RPBE)", "signs": "agree"}, "rates": {"about": "By transition-state theory, at kT/h over the highest in free energy of the top and the two sides, with no tunnelling, diffusion or count of equivalent paths. Where two fragments meet, a constant is per site, and is to be multiplied by both coverages. The adsorbate's atoms vibrate harmonically on a rigid slab, with imaginary modes and those under 50 cm⁻¹ raised to that, which understates the entropy of what is loosely bound. They leave out the layer's own vibrations and the entropy of its arrangements.", "°C": [200, 300, 400], "forward": {"rev-vdW-DF2_zero_point_change_to_the_top_eV": -0.04, "rev-vdW-DF2_prefactor_over_the_top_at_300_°C_per_s": "7.1e+12", "log10_rate_constant_per_s": {"rev-vdW-DF2": [9.1, 9.8, 10.3], "r²SCAN+rVV10": [8.1, 8.9, 9.6], "optB88-vdW": [9.4, 10.0, 10.5], "RPBE": [8.8, 9.5, 10.0], "range": [1.3, 1.1, 0.9], "range_without_RPBE": [1.3, 1.1, 0.9]}}, "backward": {"rev-vdW-DF2_zero_point_change_to_the_top_eV": -0.03, "rev-vdW-DF2_prefactor_over_the_top_at_300_°C_per_s": "6.9e+12", "log10_rate_constant_per_s": {"rev-vdW-DF2": [-13.7, -9.0, -5.7], "r²SCAN+rVV10": [-15.6, -10.6, -7.1], "optB88-vdW": [-13.9, -9.2, -5.9], "RPBE": [-13.0, -8.5, -5.3], "range": [2.6, 2.1, 1.8], "range_without_RPBE": [1.9, 1.6, 1.4]}}, "from_the_gas": {"about": "Of an ideal gas that is trapped at every collision, and then either leaves or takes this step, on 15 sites a nm². It assumes a free way to where the path begins, which may be a ready hole in the layer, so the real chance may be orders of magnitude lower.", "collisions_per_site_and_s_at_10_Pa": [14000.0, 13000.0, 12000.0], "log10_chance_per_collision_if_the_way_in_is_free": {"rev-vdW-DF2": [0.0, 0.0, 0.0], "r²SCAN+rVV10": [0.0, 0.0, 0.0], "optB88-vdW": [0.0, 0.0, 0.0], "RPBE": [-1.2, -1.6, -1.8], "range": [1.2, 1.6, 1.8], "range_without_RPBE": [0.0, 0.0, 0.0]}}}, "in_rev-vdW-DF2": {"apart": {"O2*": "O to 1 Ru (×2)", "O*": "O to 2 Ru"}, "along_the_path": {"before": {"eV_against_the_top_on_the_structures_mesh": -0.39, "parting_O1–O2_Å": 1.36, "bonded": "O to 1 Ru (×2)"}, "top": {"eV_against_the_top_on_the_structures_mesh": 0.0, "parting_O1–O2_Å": 1.71, "bonded": "O to 1 Ru (×2)"}, "after": {"eV_against_the_top_on_the_structures_mesh": -0.47, "parting_O1–O2_Å": 2.48, "bonded": "O to 1 Ru (×2)"}}, "at_the_top": {"bonds_to_the_slab_Å": {"O1–Ru(s)": [1.81], "O2–Ru(s)": [1.81]}, "bader_charge_e": -0.82, "bader_charges_e": {"O1": -0.41, "O2": -0.41}, "work_function_eV": {"the_layer_alone": 6.38, "with_it": 6.41}, "wavenumbers_cm-1": "503i 162 213 274 600 607", "to_the_nearest_spectators_Å": ["O1–O(l) 2.72", "O2–O(l) 2.77", "O1–O(l) 2.77"], "structure_Å": "O1 0.00 0.00 1.47; O2 -0.18 1.70 1.47; Ru(s) 0.85 -0.35 -0.09; Ru(s) 0.57 2.23 -0.09; O(l) -2.08 0.63 -0.16; O(l) 1.54 3.75 0.76; O(l) 2.12 -1.64 0.76"}}, "doubts": ["The barrier to getting through the layer from the gas has no estimate here, and may be what limits this step.", "Some of these results are doubtful; see the notes after them."], "notes_on_the_results": {"doubts": ["In rev-vdW-DF2 2 of 3 starts of O2* on the clean face didn't stay as they were. The lowest of those became 2 O*, 2.82 eV below the given state, which may be short-lived.", "On PET-MAD 13 of 40 starts of O2* on the clean face broke up, so it may split as it lands. Its state is only the lowest that stayed whole."]}, "run_times": ["a search for a fragment's layers with the learned potential PET-MAD (112 atoms): 3,385 s on 16 vCPUs (AMD EPYC).", "anneals by molecular dynamics, and relaxations with a learned potential, and not DFT (92 atoms): 122 s on one shared H100.", "relaxations with a learned potential, and not DFT (92 atoms): 2 s on one shared H100.", "rev-vdW-DF2 relaxation of a slab in our DFT code, 5 runs (92 atoms): 61 to 129 s each on 16 vCPUs (AMD EPYC).", "rev-vdW-DF2 single point on a slab in our DFT code, with a search for lower electronic states, 3 runs (92 to 94 atoms): 49 to 854 s each on 16 vCPUs (AMD EPYC, Intel Xeon).", "a search for a fragment's poses with the learned potential PET-MAD (82 atoms): 227 s on 16 vCPUs (AMD EPYC).", "a search for a step's saddles with the learned potential PET-MAD, 2 runs (82 to 94 atoms): 486 to 1,114 s each on 16 vCPUs (AMD EPYC, Intel Xeon).", "a search for a fragment's poses among spectators with the learned potential PET-MAD (94 atoms): 234 s on 16 vCPUs (AMD EPYC).", "rev-vdW-DF2 search for a saddle and its ends in our DFT code, with the learned potential PET-MAD choosing the steps (94 atoms): 4,596 s on 16 vCPUs (Intel Xeon).", "r²SCAN+rVV10 single point on a slab in our DFT code, with a search for lower electronic states, 2 runs (92 to 94 atoms): 301 to 503 s each on 16 vCPUs (AMD EPYC, Intel Xeon).", "optB88-vdW single point on a slab in our DFT code, with a search for lower electronic states, 2 runs (92 to 94 atoms): 89 to 114 s each on 16 vCPUs (AMD EPYC).", "RPBE single point on a slab in our DFT code, with a search for lower electronic states, 2 runs (92 to 94 atoms): 83 to 95 s each on 16 vCPUs (AMD EPYC).", "rev-vdW-DF2 force constants of an adsorbate by finite differences in our DFT code (94 atoms): 526 s on 16 vCPUs (AMD EPYC)."]}